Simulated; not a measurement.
{"formula": "UFe8Al4", "space_group": "I4/mmm", "property": "Bader charges", "method": {"name": "r²SCAN, with Bader's analysis of the density", "program": "our DFT code", "known_error": "In our tests on over 100 crystals, our DFT code's and VASP's mean charges of an element differed by 0.01 e in the median, and by about 0.3 e at most, in perchlorates, where our DFT code's match a calculation with all the electrons."}, "notes": ["Sites are numbered by element in the order of the structure's list, and are given only where an element's atoms differ by 0.05 e or more.", "A Bader charge is not an oxidation state: in a salt it's usually smaller, and in an alloy it also counts how the atoms share the space.", "Our own script averages the atoms' charges, and gives any maximum of the density on a bond between two like atoms of a non-metal or metalloid to those atoms.", "Electrons between the atoms, as in an electride, count as an atom's unless the density has a maximum there.", "The values leave out spin–orbit coupling.", "The remaining notes are on the crystal's structure and ground state.", "r²SCAN puts the magnetic metals Cr, Fe and Co too low in energy beside many of their compounds, so one that has been made can seem unstable, most of all where that element is among its competing phases.", "A partly filled 5f shell has several states in r²SCAN, and a calculation can end in one that is up to 0.1 eV per atom above the lowest, with another gap and another ranking of the magnetic orders. In our tests, r²SCAN's volumes for metals with moments on uranium ran from 4% too small to 7% too large.", "DFT can miss strong correlation in the 5f bands of uranium, so the real states at the Fermi level may be quite different.", "r²SCAN can give a metal moments that are too large, or that the real one lacks, and can choose the wrong order."], "caution": "The crystal's structure or ground state is in some doubt; see the notes after the results.", "values": {"mean_charges_e": {"U": 1.28, "Fe": -0.56, "Al": 0.8}, "charges_of_unlike_sites_e": {"Fe1": -0.68, "Fe2": -0.44}, "mean_basin_volumes_Å3": {"U": 20.4, "Fe": 14.5, "Al": 11.0}}, "structure": {"cell": {"a": 8.633, "c": 4.843}, "sites": [["U", "2a", 0, 0, 0], ["Fe", "8f", 0.25, 0.25, 0.25], ["Fe", "8j", 0.2798, 0.5, 0], ["Al", "8i", 0.3492, 0, 0]], "relaxed_in": "r²SCAN", "starting_structure": "a calculated one from the Materials Project"}, "ground_state": {"method": "r²SCAN", "program": "our DFT code", "energy_above_hull_meV_per_atom": 83, "magnetic_order": "ferrimagnetic"}, "notes_on_the_results": {"notes": ["The remaining notes are on the crystal's structure and ground state.", "The ground state's moments on uranium are the spins alone, without the orbital moments that spin–orbit coupling brings. The real moments on uranium, and their order, may be quite different, and in many such metals they vanish."]}, "run_times": {"this_property": ["Our DFT code, r²SCAN single point with Bader charges (13 atoms, 500 k-points, spin-polarised): 34 s on 16 vCPUs (AMD EPYC)."]}}